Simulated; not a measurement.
{"formula": "Ba2V2O7", "space_group": "C2/m", "property": "surface energy and band edges", "of": {"face": "(1 1 -1)", "termination": "2 O, with V at 0.33 Å beneath it as cut"}, "method": {"name": "r²SCAN on a slab, with HSE06 for the band edges that are marked so", "program": "dft", "known_error": "In our tests on ten faces, ionisation energies were on average 0.4 eV off in HSE06 and 0.8 in r²SCAN, and up to 1.1 and 1.7 too low (MgO), and seven faces' affinities 0.3 and 0.4 eV off on average, and up to 0.9 and 1.2; the surface energy is untested."}, "notes": ["The band edges are the crystal's own, and leave out the face's states in the gap.", "The cut breaks 4.1 Ba–O (2.69 Å) and 4.1 V–O (1.69 Å) bonds per nm², for the two new faces together.", "The slab is bare and stoichiometric. A learned potential (PET-OMat) chose its cut and starting positions, from which r²SCAN relaxed it, with its middle held. A reconstruction may have been missed.", "The remaining notes are on the crystal's structure and ground state.", "In our tests on thirteen oxides of pentavalent V, the gap in r²SCAN was from 13% narrower than the measured one to 30% wider, and more often wider."], "caution": "Some of these results are doubtful; see the notes after them.", "values": {"surface_energy_J_per_m2": 0.44, "ionisation_energy_eV": 7.09, "electron_affinity_eV": 3.38, "ionisation_energy_hse06_eV": 7.85, "electron_affinity_hse06_eV": 2.96, "gap_at_face_eV": 3.39, "filled_surface_states_above_valence_top_eV": 0.32, "tensile_surface_stress_averaged_over_directions_N_per_m": 1.8, "outer_atoms_move_out_from_slab_middle_A": {"O": {"least": -0.38, "greatest": 0.31}}}, "structure": {"cell": {"a": 8.005, "b": 10.128, "c": 5.053, "beta": 99.84}, "sites": [["Ba", "4g", 0, 0.2951, 0], ["V", "4i", 0.2138, 0, 0.43], ["O", "2c", 0, 0, 0.5], ["O", "4i", 0.3537, 0, 0.7186], ["O", "8j", 0.2426, 0.1368, 0.2519]], "relaxed_in": "r²SCAN", "starting_structure": "a calculated one from the Alexandria database", "slab": {"atoms": 55, "thickness_A": 20.9, "surface_cell": {"a": 6.45, "b": 7.76, "gamma": 105.1}}}, "ground_state": {"method": "r²SCAN", "program": "dft", "energy_above_hull_meV_per_atom": 64, "magnetic_order": "none"}, "notes_on_the_results": {"notes": ["Relaxing forms new V–O bonds of 1.70 Å in place of severed ones.", "It moves O atoms by up to 1.6 Å, so the values are of a face that has rearranged, and may no longer end as it was cut.", "The surface stress isn't converged with thickness: a thinner slab gives 1.3 N/m.", "Another cut of this face, which the learned potential puts about as low or lower, wasn't calculated to the end or failed a check.", "The remaining notes are on the crystal's structure and ground state.", "The crystal lies 64 meV per atom above another structure of this formula, one from the Materials Project in space group P-1."]}, "run_times": {"this_property": ["The learned potential PET-OMat, first guess at the structure, which DFT may not use (11 atoms): 13 s on 4 vCPUs (AMD EPYC).", "The learned potential PET-OMat, screening and relaxations of candidate slabs, 3 runs (at most 128 atoms): from 50 s (1 face) to 12 min (12 faces) on 16 vCPUs, summing to 14 min.", "r²SCAN relaxation in a fixed cell, 7 runs (cell with vacuum): from 15 s (33 atoms, 8 k-points, 7 steps) to 74 s (55 atoms, 9 k-points, 9 steps) on 16 vCPUs, summing to 4.2 min.", "r²SCAN single point, 7 runs (cell with vacuum): from 8 s (22 atoms, 16 k-points) to 43 s (33 atoms, 12 k-points) on 16 vCPUs, summing to 2.9 min.", "r²SCAN single point, 6 runs: from 8 s (11 atoms, 60 k-points) to 32 s (33 atoms, 6 k-points, cell with vacuum) on 4 vCPUs (Intel Xeon), summing to 1.9 min.", "r²SCAN single point with band energies, 3 runs (cell with vacuum): from 27 s (33 atoms, 16 k-points, bands at 29 k-points) to 52 s (55 atoms, 12 k-points, bands at 20 k-points) on 16 vCPUs, summing to 2.0 min.", "r²SCAN single point with band energies, 2 runs (11 atoms, bands at 1 k-point): 6 s (24 k-points) and 12 s (36 k-points) on 4 vCPUs (Intel Xeon).", "HSE06 single point with band energies (11 atoms, 24 k-points, bands at 5 k-points): 20 s on 16 vCPUs (AMD EPYC).", "HSE06 single point, 3 runs (cell with vacuum): from 21 s (22 atoms, 6 k-points) to 46 s (33 atoms, 4 k-points) on 16 vCPUs, summing to 90 s.", "Together these used 6.9 vCPU-hours.", "These runs were for 4 cuts of its faces together."]}}